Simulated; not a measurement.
{"formula": "AgZn2AlTe4", "space_group": "I-42m", "property": "surface energy and band edges", "of": {"face": "(0 0 1)", "termination": "half a plane of Zn, with 2 Te at 1.48 Å beneath it as cut"}, "method": {"name": "r²SCAN+rVV10 on a slab, with HSE06 for the band edges that are marked so", "program": "dft", "known_error": "In our tests on ten faces, ionisation energies were on average 0.4 eV off in HSE06 and 0.8 in r²SCAN, and up to 1.1 and 1.7 too low (MgO), and seven faces' affinities 0.3 and 0.4 eV off on average, and up to 0.9 and 1.2; the surface energy is untested."}, "notes": ["The cut leaves half of one plane on each side, and a face that ends in a whole plane can have very different values.", "The cut breaks 10.4 Zn–Te (2.65 Å) bonds per nm², for the two new faces together.", "The slab is bare and stoichiometric. A learned potential (PET-OMat) chose its cut and starting positions, from which r²SCAN+rVV10 relaxed it, with its middle held. A reconstruction may have been missed.", "The remaining notes are on the crystal's structure and ground state.", "r²SCAN+rVV10 puts Cu's and Ag's filled d levels too high, so such a compound's gap is typically 0.6 to 1.1 eV too narrow, and can close.", "With spin–orbit coupling a gap in r²SCAN+rVV10 is usually too narrow, so it needn't be nearer the real one than the gap without."], "caution": "Some of these results are doubtful; see the notes after them.", "structure": {"cell": {"a": 6.202, "c": 12.129}, "sites": [["Ag", "2a", 0, 0, 0], ["Zn", "4d", 0, 0.5, 0.25], ["Al", "2b", 0, 0, 0.5], ["Te", "8i", 0.2406, 0.2406, 0.3719]], "relaxed_in": "r²SCAN+rVV10", "starting_structure": "a calculated one, made by putting other elements into a structure from the Materials Project or the Crystallography Open Database and relaxing it with the learned potential PET-OMat", "slab": {"atoms": 32, "thickness_A": 24.3, "surface_cell": {"a": 6.2, "b": 6.2, "gamma": 90.0}}}, "values": {"surface_energy_J_per_m2": 0.48, "ionisation_energy_eV": 5.22, "electron_affinity_eV": 3.6, "ionisation_energy_hse06_eV": 5.48, "electron_affinity_hse06_eV": 3.4, "gap_at_face_eV": 1.62, "tensile_surface_stress_averaged_over_directions_N_per_m": 0.1, "outer_atoms_move_out_from_slab_middle_A": {"Zn": -1.49}}, "ground_state": {"method": "r²SCAN+rVV10", "program": "dft", "energy_above_hull_meV_per_atom": 5, "magnetic_order": "none"}, "notes_on_the_results": {"notes": ["Relaxing moves Zn atoms by up to 1.5 Å, so the values are of a face that has rearranged, and may no longer end as it was cut.", "The values leave out spin–orbit coupling, which takes the crystal's gap from 1.62 to 1.40 eV, and can move both band edges."]}, "run_times": {"this_property": ["The learned potential PET-OMat, first guess at the structure, which DFT may not use (8 atoms): 7 s on 4 vCPUs (AMD EPYC).", "The learned potential PET-OMat, screening and relaxations of candidate slabs, 3 runs (at most 128 atoms): from 53 s (1 face) to 3.4 min (13 faces) on 16 vCPUs, summing to 5.4 min.", "r²SCAN+rVV10 single point, 6 runs (cell with vacuum): from 15 s (48 atoms, 2 k-points) to 70 s (64 atoms, 8 k-points) on 16 vCPUs (AMD EPYC), summing to 3.6 min.", "r²SCAN+rVV10 single point, 7 runs: from 8 s (8 atoms, 4×4×4 k-mesh) to 37 s (24 atoms, 16 k-points, cell with vacuum) on 4 vCPUs (AMD EPYC), summing to 2.8 min.", "r²SCAN+rVV10 relaxation in a fixed cell, 6 runs (cell with vacuum): from 17 s (32 atoms, 9 k-points, 2 steps) to 1.9 min (64 atoms, 6 k-points, 6 steps) on 16 vCPUs (AMD EPYC), summing to 4.9 min.", "r²SCAN+rVV10 single point with band energies, 3 runs (cell with vacuum): from 42 s (32 atoms, 16 k-points, bands at 16 k-points) to 2.6 min (64 atoms, 8 k-points, bands at 14 k-points) on 16 vCPUs (AMD EPYC), summing to 4.2 min.", "r²SCAN+rVV10 single point with band energies, 2 runs (8 atoms, bands at 1 k-point): 8 s (32 k-points) and 9 s (75 k-points) on 4 vCPUs (AMD EPYC).", "HSE06 single point with band energies (8 atoms, 75 k-points, bands at 2 k-points): 30 s on 16 vCPUs (AMD EPYC).", "HSE06 single point, 2 runs (24 atoms, 4 k-points, cell with vacuum): 4.3 to 6.1 min each on 16 vCPUs (AMD EPYC).", "HSE06 single point (48 atoms, 2 k-points, cell with vacuum): 24 min on 32 vCPUs (Intel Xeon).", "Together these used 21 vCPU-hours.", "These runs were for 3 cuts of its faces together."]}}